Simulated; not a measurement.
{"formula": "LaGaSb2", "space_group": "C222_1", "property": "orbital make-up of the electronic states", "method": {"name": "r²SCAN+rVV10, with Löwdin's projections of the states", "program": "our DFT code", "known_error": "In our tests on 61 crystals, our DFT code and VASP agreed within 0.05 eV on a centre and 1 point on a share nine times in ten, but another choice of orbitals often changes a share by 10 to 60% of itself, and typically moves a centre by 0.1 eV, or by 0.3 for an early metal's d and 0.7 for a metal's p."}, "notes": ["Our DFT code projects the states on free atoms' orbitals, made orthogonal by Löwdin's method, and our own script averages over energy, so counts and shares are approximate.", "A shell's centre is the mean energy of the middle 80% of its filled states, over all its element's atoms, and its marks are the means around their 10% and 90% points. Its count includes its share of the bonds, so a formally empty shell has one too.", "Energies are from the Fermi level, and states are counted down to −12 eV, or −17 for La 5d, Ga 4s, Ga 4p, Sb 5s and Sb 5p. A shell may have gaps between its marks, so its centre is a mean and needn't be a level. Weight in a distant band can pull a mark far out, and the centre too.", "Densities of states are of both spins, and are converged to about 5%, except beside narrow peaks and in dips. Those at the Fermi level are averaged over about 0.1 eV, so beside a steep edge they take in its tail.", "The rest of the states lies in shells that aren't named, such as most elements' outer s, or in no orbital, as between the atoms. Most metals' empty p shells aren't projected on, so their neighbours' counts and shares take in part of that weight.", "The d shell of La is wide enough to take in part of the neighbours' states, so its weight in the filled states and at the Fermi level can be too high.", "The f shell of La is empty in the free atom, so its count is mixed in from other states, and its weight in the filled states and at the Fermi level depends much on the projection.", "These states are calculated without spin–orbit coupling, which would split Sb 5p."], "values": {"filled_shells": {"La 5d": {"electrons_per_atom": 2.2, "centre_eV": -2.28, "lower_mark_eV": null, "upper_mark_eV": -0.6}, "La 4f": {"electrons_per_atom": 0.2, "centre_eV": -1.32, "lower_mark_eV": -4.8, "upper_mark_eV": -0.3}, "Ga 4s": {"electrons_per_atom": 1.2, "centre_eV": -5.91, "lower_mark_eV": -9.7, "upper_mark_eV": -1.9}, "Ga 4p": {"electrons_per_atom": 1.9, "centre_eV": null, "lower_mark_eV": null, "upper_mark_eV": -0.5}, "Sb 5s": {"electrons_per_atom": 1.6, "centre_eV": -8.9, "lower_mark_eV": -10.7, "upper_mark_eV": -5.0}, "Sb 5p": {"electrons_per_atom": 3.4, "centre_eV": -2.25, "lower_mark_eV": -5.7, "upper_mark_eV": -0.7}}, "states_at_the_fermi_level_per_eV_per_atom": 0.22, "mean_states_per_eV_per_atom_in_ranges_from_the_fermi_level": {"−1.5 to 0 eV": 0.72, "−0.3 to 0 eV": 0.33, "0 to 0.3 eV": 0.16, "0 to 1.5 eV": 0.22}, "shares_at_the_fermi_level_percent": {"Sb 5p": 57, "Ga 4p": 15, "La 5d": 14, "La 4f": 6, "Sb 5s": 3, "Ga 4s": 3, "the rest": 3}, "states_at_the_fermi_level_per_eV_per_atom_of_its_element": {"La 5d": 0.12, "La 4f": 0.053, "Ga 4s": 0.026, "Ga 4p": 0.14, "Sb 5s": 0.014, "Sb 5p": 0.25}}, "structure": {"cell": {"a": 4.353, "b": 23.051, "c": 4.392}, "sites": [["La", "4b", 0, 0.1368, 0.25], ["Ga", "4a", 0.1496, 0, 0], ["Sb", "4b", 0, 0.413, 0.25], ["Sb", "4b", 0, 0.7504, 0.25]], "relaxed_in": "r²SCAN+rVV10", "starting_structure": "a calculated one from the Materials Project"}, "ground_state": {"method": "r²SCAN+rVV10", "program": "our DFT code", "energy_above_hull_meV_per_atom": 35, "magnetic_order": "none"}, "notes_on_the_results": {"notes": ["Part of Ga 4p lies far down, among the s bands, which pull its lower mark down to −9.1 eV, and can pull its centre too, which comes out at −3.31 eV, so neither is given as a value.", "Part of La 5d lies far down, among the s bands, which pull its lower mark down to −8.0 eV, so that isn't given as a value.", "Within 1.5 eV of the Fermi level the density of states, per eV and atom and averaged over about 0.1 eV, is highest (1.20) at −1.10 eV. It stays above half of that from −1.83 to −0.68 eV, which reaches beyond those 1.5 eV. Within 1.5 eV of the Fermi level it is lowest (0.14) at +0.60 eV."]}, "run_times": {"this_property": ["Our DFT code, r²SCAN+rVV10 single point with density of states (8 atoms, 8×8×8 k-mesh, 15×15×15 k-mesh for the density of states): 2.1 min on 16 vCPUs (Intel Xeon)."]}}